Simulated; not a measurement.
{"formula": "CoNi2", "space_group": "C2/m", "property": "plasma frequency and Fermi velocity", "method": {"name": "r²SCAN", "program": "The DFT code and BoltzTraP2 26.3.1", "known_error": "In our tests on 28 metals, its plasma frequencies missed the measured ones by 13% in the median and were mostly too high, most of all in the magnets Fe and FeSn, at 1.7 and 2.6 times the measured."}, "notes": ["BoltzTraP2 interpolated the bands from 850 irreducible k-points. The sums over the Fermi surface are at 300 K, without spin–orbit coupling. The plasma frequency is Drude's, unscreened. All electrons are taken to have one mean free path λ, which isn't calculated. Correlations that make electrons heavier are left out.", "These are the figures of the magnetic order that is given, and can change much with that order.", "The remaining notes are on the crystal's structure and ground state.", "r²SCAN puts the magnetic metals Cr, Fe and Co too low in energy beside many of their compounds, so one that has been made can seem unstable, most of all where that element is among its competing phases.", "r²SCAN can give a metal moments that are too large, or that the real one lacks, and can choose the wrong order."], "structure": {"cell": {"a": 9.201, "b": 2.422, "c": 6.778, "beta": 121.79}, "sites": [["Co", "4i", 0.13, 0, 0.1684], ["Ni", "4i", 0.1338, 0, 0.5169], ["Ni", "4i", 0.3859, 0, 0.1615]], "relaxed_in": "r²SCAN", "starting_structure": "a calculated one from the Alexandria database"}, "values": {"plasma_frequency_eV": 5.93, "rms_fermi_velocity_1e5_m_per_s": 3.4, "resistivity_times_mean_free_path_1e-16_ohm_m2": 7.53, "lowest_plasma_frequency_eV": 5.34, "highest_plasma_frequency_eV": 6.75, "resistivity_times_mean_free_path_along_best_axis_1e-16_ohm_m2": 5.2, "resistivity_times_mean_free_path_along_worst_axis_1e-16_ohm_m2": 10.2, "spin_polarisation_of_current_percent": 69}, "ground_state": {"method": "r²SCAN", "program": "dft", "energy_above_hull_meV_per_atom": 88, "magnetic_order": "ferromagnetic"}, "notes_on_the_results": {"notes": ["The plasma frequency is 6.75 eV along b, 5.60 at 17° from the normal to the ab plane and 5.34 at 17° from a, with a root mean square of 5.93.", "The resistivity times λ is 5.20 × 10⁻¹⁶ Ω m² along b, 9.21 at 6° from [101] and 10.2 at 14° from [10−1], with a harmonic mean of 7.53.", "The mean plasma frequency is 5.45 eV for the majority spin and 2.34 eV for the minority spin, which add in squares. In these sums the two spins have 0.14 and 1.10 states per eV and atom, with root-mean-square velocities of 9.28 and 1.42 × 10⁵ m/s. With one relaxation time, the current's spin polarisation is 69%, in favour of the majority spin.", "The remaining notes are on the crystal's structure and ground state.", "Another structure of this formula, one from Alexandria in space group Immm, lies 83 meV per atom below the crystal."]}, "run_times": {"this_property": ["r²SCAN single point with band energies, 4 runs (6 atoms, 1,323 k-points, spin-polarised): from 26 s (bands at 425 k-points) to 37 s (bands at 320 k-points) on 16 vCPUs (Intel Xeon), summing to 2.2 min.", "BoltzTraP2, band interpolation and Boltzmann transport, 2 runs (6 atoms, 15 bands): 33 s (314 irreducible k-points) and 42 s (850 irreducible k-points) on 4 vCPUs (AMD EPYC).", "Together these used 40 vCPU-minutes."]}}